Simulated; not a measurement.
{"formula": "CuAuSn3", "space_group": "P-1", "property": "orbital make-up of the electronic states", "method": {"name": "r²SCAN, with Löwdin's projections of the states", "program": "our DFT code", "known_error": "In our tests on 61 crystals, our DFT code and VASP agreed within 0.05 eV on a centre and 1 point on a share nine times in ten, but another choice of orbitals often changes a share by 10 to 60% of itself, and typically moves a centre by 0.1 eV, or by 0.3 for an early metal's d and 0.7 for a metal's p."}, "notes": ["Our DFT code projects the states on free atoms' orbitals, made orthogonal by Löwdin's method, and our own script averages over energy, so counts and shares are approximate.", "A shell's centre is the mean energy of the middle 80% of its filled states, over all its element's atoms, and its marks are the means around their 10% and 90% points. Its count includes its share of the bonds, so a formally empty shell has one too.", "Energies are from the Fermi level, and states are counted down to −12 eV, or −17 for Sn 5s and Sn 5p. A shell may have gaps between its marks, so its centre is a mean and needn't be a level. Weight in a distant band can pull a mark far out, and the centre too.", "Densities of states are of both spins, and are converged to about 5%, except beside narrow peaks and in dips. Those at the Fermi level are averaged over about 0.1 eV, so beside a steep edge they take in its tail.", "The rest of the states lies in shells that aren't named, such as most elements' outer s, or in no orbital, as between the atoms. Most metals' empty p shells aren't projected on, so their neighbours' counts and shares take in part of that weight.", "These states are calculated without spin–orbit coupling, which would split Au 5d and Sn 5p.", "The remaining notes are on the crystal's structure and ground state.", "The crystal's structure is within 0.1 Å of space group C2/m.", "r²SCAN puts grey tin, the reference for Sn, about 0.1 eV per atom too far below white tin, the metal (against the real difference in Mehl et al., arXiv:2010.07168). So a metal's formation energy can be about 0.1 eV too high for each Sn atom, as our fit to measured intermetallics also finds, with a wide scatter. That changes its energy above the hull only where elemental Sn is a competing phase."], "values": {"filled_shells": {"Cu 3d": {"electrons_per_atom": 9.7, "centre_eV": -3.47, "lower_mark_eV": -4.4, "upper_mark_eV": -2.6}, "Au 5d": {"electrons_per_atom": 9.6, "centre_eV": -4.92, "lower_mark_eV": -6.1, "upper_mark_eV": -3.5}, "Sn 5s": {"electrons_per_atom": 1.7, "centre_eV": -6.81, "lower_mark_eV": -10.0, "upper_mark_eV": -1.6}, "Sn 5p": {"electrons_per_atom": 2.5, "centre_eV": -3.48, "lower_mark_eV": -8.0, "upper_mark_eV": -0.6}}, "states_at_the_fermi_level_per_eV_per_atom": 0.41, "mean_states_per_eV_per_atom_in_ranges_from_the_fermi_level": {"−1.5 to 0 eV": 0.44, "−0.3 to 0 eV": 0.41, "0 to 0.3 eV": 0.39, "0 to 1.5 eV": 0.38}, "shares_at_the_fermi_level_percent": {"Sn 5p": 64, "Sn 5s": 14, "Cu 3d": 5, "Au 5d": 5, "the rest": 12}, "states_at_the_fermi_level_per_eV_per_atom_of_its_element": {"Cu 3d": 0.094, "Au 5d": 0.094, "Sn 5s": 0.097, "Sn 5p": 0.44}}, "structure": {"cell": {"a": 4.035, "b": 7.194, "c": 7.788, "alpha": 93.43, "beta": 89.97, "gamma": 106.05}, "sites": [["Cu", "2i", 0.2032, 0.4052, 0.0566], ["Au", "2i", 0.3915, 0.7816, 0.4677], ["Sn", "2i", 0.0613, 0.1222, 0.2844], ["Sn", "2i", 0.2376, 0.4762, 0.7007], ["Sn", "2i", 0.4042, 0.8115, 0.0943]], "relaxed_in": "r²SCAN", "starting_structure": "a calculated one from the Alexandria database"}, "ground_state": {"method": "r²SCAN", "program": "our DFT code", "energy_above_hull_meV_per_atom": 119, "magnetic_order": "none"}, "notes_on_the_results": {"notes": ["Within 1.5 eV of the Fermi level the density of states, per eV and atom and averaged over about 0.1 eV, is highest (0.47) at −1.20 eV. Within 1.5 eV of the Fermi level it is lowest (0.36) at +0.70 eV."]}, "run_times": {"this_property": ["Our DFT code, r²SCAN single point with density of states (10 atoms, 225 k-points, 1,530-point k-mesh for the density of states): 85 s on 16 vCPUs (AMD EPYC)."]}}